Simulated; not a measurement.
{"formula": "TlHgI", "space_group": "P4/nmm", "property": "relaxed structure and formation energy", "method": {"name": "r²SCAN+rVV10", "program": "our DFT code"}, "notes": ["A learned potential took the relaxation's first steps, and DFT finished it. No distortion of lower symmetry was looked for, except any that an order of spins or orbitals brings, so the crystal may be unstable against one.", "The values with spin–orbit coupling rest on a further run, with no atom moved. All the others leave it out. In our tests on six compounds, our DFT code and VASP differed by 0.01 eV per atom on average in the coupling's effect on the formation energy.", "The hull is built from a list of measured and predicted phases of these elements, in the same method. Most of those were relaxed by a learned potential and then loosely by DFT, which in a few left the potential's cell as it was.", "Without spin–orbit coupling, which lowers free atoms of Tl, Pb, Bi and Po, the cohesive energy is too high.", "The formation energy is relative to hcp Tl, solid Hg and solid I₂.", "Our list of phases has no other structure of this formula, so none was compared.", "Without spin–orbit coupling, the gap in r²SCAN+rVV10 of a halide of Tl or Pb is typically about 10% too narrow.", "With spin–orbit coupling a gap in r²SCAN+rVV10 is usually too narrow, so it needn't be nearer the real one than the gap without."], "caution": "Some of these results are doubtful; see the notes after them.", "values": {"formation_energy_eV_per_atom": -0.446, "energy_above_hull_meV_per_atom": 37, "cohesive_energy_eV_per_atom": 1.96, "band_gap_eV": 0.54, "gap_is_direct": false, "least_direct_gap_eV": 1.57, "density_g_per_cm3": 8.5, "volume_Å3_per_atom": 34.64, "magnetic_order": "none", "formation_energy_with_spin_orbit_eV_per_atom": -0.372, "band_gap_with_spin_orbit_eV": 0.41, "least_direct_gap_with_spin_orbit_eV": 1.35, "dimensions_of_bonding": 3, "is_polar": false, "nearest_neighbours_Å": {"Tl–I": 3.33, "Hg–Hg": 3.4}, "neighbours": {"Tl": "5 I (1 at 3.33 and 4 at 3.45 Å) and 4 Hg at 3.50 Å", "Hg": "4 Hg at 3.40 Å and 4 Tl at 3.50 Å", "I": "5 Tl (1 at 3.33 and 4 at 3.45 Å) [ITl₅ square pyramid]"}, "lowest_mixture_of_other_formulas": [{"formula": "TlI", "space_group": "Cmcm", "share_of_atoms": 0.667, "formation_energy_eV_per_atom": -0.724, "structure_is_from": "the Materials Project"}, {"formula": "Hg", "share_of_atoms": 0.333}], "energy_above_that_mixture_meV_per_atom": 37}, "structure": {"origin_choice": 2, "cell": {"a": 4.813, "c": 8.974}, "sites": [["Tl", "2c", 0.25, 0.25, 0.2836], ["Hg", "2a", 0.75, 0.25, 0], ["I", "2c", 0.25, 0.25, 0.6543]], "relaxed_in": "r²SCAN+rVV10", "before_relaxation": {"source": "a calculated one from the Alexandria database", "space_group": "P4/nmm", "origin_choice": 2, "cell": {"a": 4.954, "c": 9.423}, "sites": [["Tl", "2c", 0.25, 0.25, 0.3014], ["Hg", "2a", 0.75, 0.25, 0], ["I", "2c", 0.25, 0.25, 0.6571]]}}, "notes_on_the_results": {"notes": ["With a gap as narrow as this crystal's, r²SCAN+rVV10 can put the wrong valley lowest, as it does in Ge.", "Through its 5 I, Tl shares edges with 8 Tl, and corners with 4 Tl (Tl–I–Tl 161°). That count leaves out Hg.", "The crystal's strongest bonds, judged by their lengths, formed layers before its relaxation, and now form a three-dimensional network. A bond that joins them, Tl–Hg, has shortened from 3.77 to 3.50 Å.", "The relaxed crystal is itself among the listed phases, one from Alexandria.", "No moments survive from a start with parallel spins.", "The band gap is indirect, from Z to A. The least direct gap lies at Γ."], "on_the_method": {"known_error": "On compounds with a large volume per atom in our tests, it missed measured formation enthalpies by 0.06 eV per atom and volumes by 1.7% on average. Its competing phases and elements may have used any of our builds. Put on one zero, their energies agreed within 0.13 meV per atom in nine of ten, but about one magnetic run in fifty ended in another state."}}, "run_times": {"relaxation_and_ground_state": ["The learned potential PET-MAD, first guess at the structure, which DFT may not use (6 atoms): 22 s on 4 vCPUs (Intel Xeon).", "Our DFT code, r²SCAN+rVV10 single point, 3 runs (6 atoms): from 5 s (75 k-points) to 14 s (256 k-points) on 4 vCPUs (Intel Xeon), summing to 31 s.", "Our DFT code, r²SCAN+rVV10 relaxation, 2 runs (6 atoms): 11 s (100 k-points, 6 steps) and 22 s (192 k-points, 4 steps) on 4 vCPUs (Intel Xeon).", "Our DFT code, r²SCAN+rVV10 single point with band energies, 2 runs (6 atoms, 100 k-points): 9 s (bands at 9 k-points) and 18 s (bands at 67 k-points) on 4 vCPUs (Intel Xeon).", "Our DFT code, r²SCAN+rVV10+SOC single point with band energies, 2 runs (6 atoms, 75 k-points): 6 s (bands at 12 k-points) and 6 s (with a search for the band edges over many further k-points) on 16 vCPUs (Intel Xeon).", "Together these used 11 vCPU-minutes."]}}